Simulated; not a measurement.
{"formula": "Cu2NiF5", "space_group": "Cmcm", "property": "magnetic ground state among collinear orders", "method": {"name": "r²SCAN+U (U = 2.4 eV on Ni)", "program": "dft", "known_error": "On oxides and halides with a U in our tests, it told rightly whether a magnet has a net moment or is an antiferromagnet in 158 of 184, missed measured ordered moments by 0.3 μB on average, and gave an order to 10 of 11 that really have none. Its competing phases and elements may have used any of our builds. Put on one zero, their energies agreed within 0.13 meV per atom in nine of ten, but about one magnetic run in fifty ended in another state."}, "notes": ["The moments are spins alone, and a site's is that within a sphere whose radius is about 0.4 of its atom's shortest bond.", "A label such as F1 counts that element's sites, in the structure's order."], "caution": "Some of these results are doubtful; see the notes after them.", "structure": {"cell": {"a": 3.989, "b": 10.284, "c": 9.996}, "sites": [["Cu", "8f", 0, 0.135, 0.0779], ["Ni", "4c", 0, 0.7948, 0.25], ["F", "4c", 0, 0.2514, 0.25], ["F", "8f", 0, 0.0735, 0.6104], ["F", "8f", 0, 0.3389, 0.5983]], "relaxed_in": "r²SCAN+U (U = 2.4 eV on Ni)", "starting_structure": "a calculated one from the Alexandria database"}, "values": {"magnetic_order": "antiferromagnetic", "kind_of_order_is_decided_in_this_method": false, "net_moment_μB_per_formula_unit": 0.0, "site_moments_μB": {"Cu": [0.42, -0.42], "Ni": [1.73, -1.73], "F1": [0.08, -0.08], "F3": [0.07, -0.07]}, "list_of_orders": [{"order": "spins opposed in half of the Cu–Ni pairs at 3.10 Å, none of the Cu–Cu pairs at 3.18 Å, half of the Cu–Ni pairs at 3.36 Å, half at 3.90 Å, none of the Cu–Cu pairs at 3.99 Å, none of the Ni–Ni pairs at 3.99 Å and all at 5.46 Å", "energy_meV_per_magnetic_atom": -0.6}, {"order": "spins opposed in 1/4 of the Cu–Ni pairs at 3.10 Å, half of the Cu–Cu pairs at 3.18 Å, 3/4 of the Cu–Ni pairs at 3.36 Å, 1/4 at 3.90 Å, none of the Cu–Cu pairs at 3.99 Å, none of the Ni–Ni pairs at 3.99 Å and all at 5.46 Å", "energy_meV_per_magnetic_atom": -0.5}, {"order": "spins opposed in none of the Cu–Ni pairs at 3.10 Å, none of the Cu–Cu pairs at 3.18 Å, all of the Cu–Ni pairs at 3.36 Å, all at 3.90 Å, none of the Cu–Cu pairs at 3.99 Å, none of the Ni–Ni pairs at 3.99 Å and all at 5.46 Å", "energy_meV_per_magnetic_atom": -0.4}, {"order": "the ground state's order (spins opposed in none of the Cu–Ni pairs at 3.10 Å, all of the Cu–Cu pairs at 3.18 Å, all of the Cu–Ni pairs at 3.36 Å, none at 3.90 Å, none of the Cu–Cu pairs at 3.99 Å, none of the Ni–Ni pairs at 3.99 Å and all at 5.46 Å)", "energy_meV_per_magnetic_atom": -0.2}, {"order": "parallel spins", "energy_meV_per_magnetic_atom": 0}, {"order": "Cu opposed to Ni (spins opposed in all of the Cu–Ni pairs at 3.10 Å, none of the Cu–Cu pairs at 3.18 Å, all of the Cu–Ni pairs at 3.36 Å, all at 3.90 Å, none of the Cu–Cu pairs at 3.99 Å, none of the Ni–Ni pairs at 3.99 Å and none at 5.46 Å)", "energy_meV_per_magnetic_atom": 0.8}, {"order": "spins opposed in half of the Cu–Ni pairs at 3.10 Å, none of the Cu–Cu pairs at 3.18 Å, all of the Cu–Ni pairs at 3.36 Å, all at 3.90 Å, all of the Cu–Cu pairs at 3.99 Å, all of the Ni–Ni pairs at 3.99 Å and half at 5.46 Å", "energy_meV_per_magnetic_atom": 31}]}, "ground_state": {"method": "r²SCAN+U", "program": "dft", "energy_above_hull_meV_per_atom": 122}, "notes_on_the_results": {"notes": ["By their coarse meshes of k-points, the list's energies can be several meV off.", "The magnetic order is undecided, since the lowest states are too close to rank with confidence. One of them has a net moment of 0.5 μB per formula unit, and the values are for another. Spins are parallel out to 3.10 Å, and opposed in all of the Cu–Cu pairs at 3.18 Å and in all of the Cu–Ni pairs at 3.36 Å. The spins form (001) layers 1.6 to 1.7 Å apart, three up and three down. The pairs that F bridges at over 140° are Cu–F–Ni at 3.90 Å (143°), all parallel; Cu–F–Cu at 3.99 Å (161°), all parallel; and Ni–F–Ni at 3.99 Å (155°), all parallel.", "This is the lowest state found from 24 collinear starts. The list's distances and energies, per Cu or Ni atom, are from rougher runs with fewer k-points, on the structure relaxed from parallel spins. With the full k-points, and relaxed only where that promised a gain, this state lies 0.4 meV per Cu or Ni atom below parallel spins. Relaxing this order promised next to no gain, so its structure is the one to which the parallel start relaxed. The order that is lowest in the list ends 0.6 meV per Cu or Ni atom above this one. The list leaves out further states, from −0.3 up.", "The electrons with a U may settle in several states, and this is the lowest that a search found in this cell.", "The crystal comes out as a metal with its U, which suits insulators: a U favours moments, and an order of charges or orbitals that would open a gap can be missed."]}}